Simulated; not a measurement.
{"formula": "CrPO4·H2O", "space_group": "C2/c", "property": "effective masses", "method": {"name": "r²SCAN+U without spin–orbit coupling or phonons, as the bare bands' conductivity masses, averaged over each edge's carriers at 300 K", "program": "The DFT code and BoltzTraP2 26.3.1"}, "notes": ["A carrier's mass is the harmonic mean over directions.", "The distance to the next band is the least at one k-point, among the states within 0.1 eV of the edge.", "A density-of-states mass is that of one band with both spins which would hold as many carriers.", "The moments are held in their order, which a real crystal may have lost at 300 K. Another order, even of nearly the same energy, can halve or double a heavy mass.", "Values are capped at 50 mₑ. A heavier mass is only rough, and the interpolation's noise can make it far too light.", "These masses can depend strongly on the U, and with the same U two codes differed by a quarter in one of our tests. Real carriers in such a crystal may hop as small polarons, which are left out.", "Coordinates of k are in the reciprocal axes of the conventional cell.", "The remaining notes are on the crystal's structure and ground state.", "In our tests on oxides, the gap in r²SCAN with a U missed measured ones by 0.5 eV on average, and was about as often too wide as too narrow.", "r²SCAN+U can choose the wrong magnetic order, or give one to a crystal that really has none."], "caution": "Some of these results are doubtful; see the notes after them.", "values": {"electron_mass_mₑ": 4.4, "electron_masses_by_direction_mₑ": {"along [101]": 1.6, "along b": 42, "at 8° from [10−1]": "over 50"}, "electron_density_of_states_mass_mₑ": 7.7, "effective_density_of_conduction_states_at_300_K_per_cm3": 5.4e+20, "conduction_bottom_at": "zone-boundary point k = (0.5, 0.5, −0.5)", "distance_to_the_next_conduction_band_of_its_spin_eV": 0.57, "distance_to_the_conduction_bottom_of_the_other_spin_eV": 1.04, "hole_mass_mₑ": 3.1, "hole_masses_by_direction_mₑ": {"at 3° from [10−1]": 1.4, "along b": 5.4, "at 4° from [101]": 19}, "hole_density_of_states_mass_mₑ": 5.7, "effective_density_of_valence_states_at_300_K_per_cm3": 3.4e+20, "valence_top_at": "zone-boundary point k = (0, 1, 0)", "distance_to_the_next_valence_band_of_its_spin_eV": 0.15, "distance_to_the_valence_top_of_the_other_spin_eV": 0.95}, "structure": {"cell": {"a": 6.562, "b": 7.768, "c": 7.283, "beta": 116.18}, "sites": [["Cr", "4c", 0.25, 0.25, 0], ["H", "8f", 0.0928, 0.0445, 0.7005], ["P", "4e", 0, 0.4185, 0.25], ["O", "4e", 0, 0.8786, 0.25], ["O", "8f", 0.0212, 0.3086, 0.0864], ["O", "8f", 0.2148, 0.4661, 0.8476]], "relaxed_in": "r²SCAN+U (U = 1 eV on Cr)", "starting_structure": "a guess, made by putting other elements into another crystal's structure, and relaxing or resizing it with learned potentials"}, "ground_state": {"method": "r²SCAN+U", "program": "dft", "energy_above_hull_meV_per_atom": 0, "magnetic_order": "ferromagnetic"}, "notes_on_the_results": {"notes": ["The conduction band comes within 0.02 eV of its bottom at the zone-boundary point k = (0, 1, 0) too.", "Electrons, whose edge lies at the zone-boundary point k = (0.5, 0.5, −0.5): 1.55 mₑ along [101], 42.2 along b and 51 at 8° from [10−1], with a harmonic mean of 4.36. Their band comes within 0.02 eV of that edge at the zone-boundary point k = (0, 1, 0), where the gap counts as direct. Their density-of-states mass, that of one band with both spins which would hold as many carriers as all their valleys do, is 7.75 mₑ. At the edge's own wavevector, the next band of its spin lies 0.76 eV higher. Among the states within 0.1 eV of the edge, that vertical distance falls to about 0.57 eV. The other spin's edge lies about 1.04 eV higher.", "HSE06 puts the valence top at zone-boundary point k = (0.5, 0.5, −0.5), so the holes' masses may differ from these."], "on_the_method": {"known_error": "We have no test on magnets or on bands as narrow as its electrons' and holes', whose masses depend strongly on the functional and the U, and whose real carriers often hop as small polarons."}}, "run_times": {"this_property": ["r²SCAN+U single point with band energies, 6 runs (18 atoms, 384 k-points, spin-polarised): from 13 s (bands at 289 k-points) to 46 s (bands at 264 k-points) on 16 vCPUs, summing to 3.0 min.", "BoltzTraP2, band interpolation and Boltzmann transport (18 atoms, 4 bands, 624 irreducible k-points): 9 s on 4 vCPUs (AMD EPYC).", "Together these used 49 vCPU-minutes."]}}